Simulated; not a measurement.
{"formula": "CsBeUS4", "space_group": "P2_1/m", "property": "magnetic ground state among collinear orders", "method": {"name": "r²SCAN+rVV10", "program": "dft", "known_error": "On compounds of Ce, Yb and the actinides in our tests, it told rightly whether a magnet has a net moment or is an antiferromagnet in 29 of 41, and gave moments to 30 of 43 that have no magnetic order. Its competing phases and elements may have used any of our builds. Put on one zero, their energies agreed within 0.13 meV per atom in nine of ten, but about one magnetic run in fifty ended in another state."}, "notes": ["The moments are spins alone, and a site's is that within a sphere whose radius is about 0.4 of its atom's shortest bond.", "A label such as S1 counts that element's sites, in the structure's order.", "The values with spin–orbit coupling rest on a further run, with no atom moved and the spins started along c. All the others leave it out. A small change in an actinide's spin doesn't show that the coupling matters little.", "A partly filled 5f shell has several states in r²SCAN, and a calculation can end in one that is up to 0.1 eV per atom above the lowest, with another gap and another ranking of the magnetic orders.", "The moments on uranium are the spins alone, without the orbital moment, which opposes the spin and is usually as large or larger. The real moments on uranium, and their order, may be quite different, or they may vanish.", "r²SCAN puts the filled 5f levels of uranium too high and the empty ones too low, so the real gap may be much wider than r²SCAN's.", "The ground state's two gaps alone don't show whether spin–orbit coupling has inverted the bands."], "caution": "Some of these results are doubtful; see the notes after them.", "values": {"magnetic_order": "antiferromagnetic", "kind_of_order_is_decided_in_this_method": true, "net_moment_μB_per_formula_unit": 0.0, "site_moments_μB": {"U": [1.18, -1.18], "S1": [0.04, -0.04], "S2": [0.04, -0.04]}, "with_spin_orbit": {"sizes_of_spin_moments_μB": {"U": 1.06}}, "without_it_on_the_same_k_points": {"sizes_of_spin_moments_μB": {"U": 1.18}}, "list_of_orders": [{"order": "the ground state's order (spins opposed in half of the U–U pairs at 4.20 Å, half at 4.80 Å, none at 6.09 Å, all at 6.35 Å and half at 8.48 Å)", "energy_meV_per_magnetic_atom": -4.6}, {"order": "spins opposed in half of the U–U pairs at 4.20 Å, half at 4.80 Å, all at 6.09 Å, all at 6.35 Å and half at 8.48 Å", "energy_meV_per_magnetic_atom": -3.1}, {"order": "spins opposed in none of the U–U pairs at 4.20 Å, all at 4.80 Å, all at 6.09 Å, none at 6.35 Å and all at 8.48 Å", "energy_meV_per_magnetic_atom": -0.2}, {"order": "spins opposed in none of the U–U pairs at 4.20 Å, all at 4.80 Å, all at 6.09 Å, none at 6.35 Å and none at 8.48 Å", "energy_meV_per_magnetic_atom": -0.2}, {"order": "parallel spins", "energy_meV_per_magnetic_atom": 0}]}, "structure": {"cell": {"a": 6.091, "b": 6.349, "c": 9.208, "beta": 107.97}, "sites": [["Cs", "2e", 0.2022, 0.25, 0.4477], ["Be", "2e", 0.1302, 0.25, 0.8431], ["U", "2e", 0.6896, 0.25, 0.9484], ["S", "2e", 0.1329, 0.25, 0.0703], ["S", "2e", 0.7926, 0.25, 0.698], ["S", "4f", 0.3294, 0.5041, 0.8096]], "relaxed_in": "r²SCAN+rVV10", "starting_structure": "a calculated one from the Alexandria database"}, "ground_state": {"method": "r²SCAN+rVV10", "program": "dft", "energy_above_hull_meV_per_atom": 45}, "notes_on_the_results": {"notes": ["By their coarse meshes of k-points, the list's energies can be several meV off.", "Spins are opposed in half of the U–U pairs at 4.20 Å and in half at 4.80 Å. The spins form (010) layers 3.2 Å apart, two up and two down. The pairs that S bridges at over 140° are U–S–U at 6.35 Å (140°), all opposed.", "This is the lowest state found from 11 collinear starts. The list's distances and energies, per U, are from rougher runs with fewer k-points, on the structure relaxed from parallel spins. With the full k-points, and relaxed only where that promised a gain, this state lies 4.0 meV per U below parallel spins. Relaxing this order promised next to no gain, so its structure is the one to which the parallel start relaxed. The list leaves out further states, from 0.0 up."]}}